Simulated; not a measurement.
{"formula": "ThRh2Ga", "space_group": "P6_3/mmc", "property": "Bader charges", "method": {"name": "r²SCAN, with Bader's analysis of the density", "program": "our DFT code", "known_error": "In our tests on over 100 crystals, our DFT code's and VASP's mean charges of an element differed by 0.01 e in the median, and by about 0.3 e at most, in perchlorates, where our DFT code's match a calculation with all the electrons."}, "notes": ["A Bader charge is not an oxidation state: in a salt it's usually smaller, and in an alloy it also counts how the atoms share the space.", "Our own script averages the atoms' charges, and gives any maximum of the density on a bond between two like atoms of a non-metal or metalloid to those atoms.", "Electrons between the atoms, as in an electride, count as an atom's unless the density has a maximum there.", "The values leave out spin–orbit coupling."], "structure": {"cell": {"a": 4.333, "c": 9.252}, "sites": [["Th", "2c", "1/3", "2/3", 0.25], ["Rh", "4f", "1/3", "2/3", 0.579], ["Ga", "2a", 0, 0, 0]], "relaxed_in": "r²SCAN", "starting_structure": "a calculated one from the Open Quantum Materials Database"}, "values": {"mean_charges_e": {"Th": 1.75, "Rh": -0.98, "Ga": 0.21}, "mean_basin_volumes_Å3": {"Th": 21.2, "Rh": 19.5, "Ga": 15.0}}, "ground_state": {"method": "r²SCAN", "program": "our DFT code", "energy_above_hull_meV_per_atom": 10, "magnetic_order": "none"}, "run_times": {"this_property": ["Our DFT code, r²SCAN single point with Bader charges (8 atoms, 864 k-points): 20 s on 4 vCPUs (Intel Xeon)."]}}